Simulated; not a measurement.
{"formula": "MgCo2Ge2", "space_group": "I4/mmm", "property": "electric field gradients and quadrupole couplings", "method": {"name": "r²SCAN", "program": "dft", "known_error": "In our tests on 74 crystals, 83 quadrupole couplings of various elements lay typically 10% from the measured ones, and within 25% four times in five, though small ones can be far off."}, "notes": ["The gradients are for atoms at rest. Vzz is the tensor's principal value of largest size. A coupling is the size of eQVzz/h, for the isotope's tabulated quadrupole moment Q (Stone, IAEA, INDC(NDS)-0833, 2021).", "The remaining notes are on the crystal's structure and ground state.", "r²SCAN puts the magnetic metals Cr, Fe and Co too low in energy beside many of their compounds, so one that has been made can seem unstable, most of all where that element is among its competing phases."], "caution": "Some of these results are doubtful; see the notes after them.", "structure": {"cell": {"a": 3.85, "c": 9.92}, "sites": [["Mg", "2a", 0, 0, 0], ["Co", "4d", 0, 0.5, 0.25], ["Ge", "4e", 0, 0, 0.3754]], "relaxed_in": "r²SCAN", "starting_structure": "a calculated one from the Alexandria database"}, "values": {"sites": {"Mg": {"Vzz_1e21_V_per_m2": -0.69, "asymmetry": 0.0, "isotope": "25Mg", "quadrupole_coupling_size_MHz": 3.34, "highest_NQR_line_MHz": 1.0}, "Co": {"Vzz_1e21_V_per_m2": -1.46, "asymmetry": 0.0, "Vzz_axis": "along c", "isotope": "59Co", "quadrupole_coupling_size_MHz": 14.8, "highest_NQR_line_MHz": 3.17}, "Ge": {"Vzz_1e21_V_per_m2": 2.95, "asymmetry": 0.0, "isotope": "73Ge", "quadrupole_coupling_size_MHz": 14.0, "highest_NQR_line_MHz": 2.33}}}, "ground_state": {"method": "r²SCAN", "program": "dft", "energy_above_hull_meV_per_atom": 84, "magnetic_order": "none"}, "notes_on_the_results": {"notes": ["By Löwdin's projections, Co's d orbitals hold 8.07 electrons, and dxy + dx²−y² − (dxz + dyz)/2 − dz² is −0.16, with z along the axis of Vzz. These counts move charge from anions to cations, so they compare only between sites with like neighbours, and to about 0.03 electron. A positive imbalance makes Vzz more positive, but uneven p orbitals, which aren't counted, often outweigh it.", "At Mg and Ge, a coarser mesh of k-points may change the gradient by up to a quarter, or by 0.04 × 10²¹ V/m² where it is small."]}, "run_times": {"this_property": ["r²SCAN single point with electric field gradients, 2 runs (5 atoms): 17 s (3,087 k-points) and 33 s (5,400 k-points) on 4 vCPUs (AMD EPYC).", "r²SCAN single point (5 atoms, 1,200 k-points): 11 s on 4 vCPUs (AMD EPYC).", "Together these used 4.1 vCPU-minutes."]}}